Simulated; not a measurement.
{"subject": "Diffusion of one W adatom on Rh(110)", "series": ["Adatoms on Rh(110), in which the adatom changes", "W adatoms on metals' fcc (110) faces, in which the substrate's metal changes"], "substrate": "The cell has Rh₈₄ and one adatom, in 10.69 × 11.34 Å at 90°, and is 23.5 Å high. It was cut from the fcc crystal (a = 3.780 Å in PBEsol), with close-packed rows along x, and its lowest 36 atoms are held. The clean slab was relaxed in each semilocal method, also from one random shake, which found nothing lower by over 0.02 eV. No other reconstruction was tried, whatever the real face does.", "method": {"PBEsol": "Plane-wave PAW in the DFT code, with a cutoff of 420 eV (the middle of a smooth one), 3 × 3 k-points centred on Γ, Gaussian smearing of 0.15 eV extrapolated to zero, and a dipole correction. Spin is collinear, with a free moment. Each site and saddle is converged to 0.03 eV/Å on DFT's own forces, and each saddle's DFT curvature along its path is negative or nearly zero, unless a doubt says otherwise. Forces had an SCF tolerance of 1e-6 eV an atom, which is looser than the default. Each energy had the default, and the program's search for lower electronic states. In a magnetic slab that search keeps the order of the slab's moments.", "r²SCAN+rVV10": "Converged in the same way at its own lattice constant (+0.2%), with a cutoff of 450 eV. Its points began at PBEsol's, and it had no search of its own for other sites or paths.", "RPBE": "Converged in the same way at its own lattice constant (+1.9%), with a cutoff of 420 eV. Its points began at PBEsol's, and it had no search of its own for other sites or paths.", "search": "The learned potential PET-MAD-S v1.6.0 and then PET-OMAD-S v1.0.0, corrected to this case's 35 PBEsol points, proposed the structures. From 7 unlike places it found 2 sites and traced 5 paths between sites, and 2 exchanges with one surface atom, of which DFT followed the lowest if it came within about 0.6 eV of the hops. Every energy here is DFT's, but which sites a saddle joins, and the stability of each point in other directions, rest on that corrected potential.", "left_out": "The energies have no zero-point or thermal part, and no spin–orbit coupling. The cell is neutral, and the surface has no defects but those named."}, "known_errors": ["Against 87 measured barriers on flat faces, mostly of metals, r²SCAN+rVV10's median error is 26% (0.08 eV), more often too high than too low, which misses our mark of 20%. Between cases that share an adatom or a substrate and differ by over 0.1 eV, it has the right order in 169 of 186 pairs, with a mean error of 47% of the mean difference. The measurements have errors too, and those of different laboratories sometimes differ severalfold. On the 67 that all three have, the median errors are 25% in r²SCAN+rVV10, 26% in PBEsol and 19% in RPBE.", "Against 26 measured adsorption energies of metal atoms, nearly all on metals, r²SCAN+rVV10's median error is 26% (0.53 eV; always guessing the measured median gives 15%), and it binds too strongly in 21. That misses our mark of 10%.", "A harder search from other starts, begun on another potential, was made for 24 random cases of this sort. It changed none of 31 barriers by over 0.03 eV, and 2 more had a value in only one of the searches. Rearranged structures are only met by chance, and it met one over 0.1 eV below the usual search's lowest in 1 of those cases. In one its lowest site was 1.6 eV (20%) higher.", "In 15 random cases on flat metals, two more layers with a finer k-mesh and more vacuum changed barriers by a mean of 0.01 eV (2% of their mean size) and at most 0.03 eV, and adsorption energies by a mean of 0.04 eV (1% or less of their mean size) and at most 0.14 eV. In 1 case the larger cell gave no barrier. In one more the two cells' lowest sites were unlike structures, 2.8 eV apart.", "In 11 random cases on flat metals, a wider cell changed barriers by a mean of 0.01 eV (3% of their mean size) and at most 0.07 eV, and adsorption energies by a mean of 0.04 eV (1% of their mean size) and at most 0.11 eV. In one more the two cells' lowest sites were unlike structures, 1.1 eV apart."], "meanings": "An adsorption energy is from the clean slab and the free atom, and is negative where the atom binds. A barrier for hopping is the highest saddle on the lowest route that was found from the adatom's lowest site to a copy of it, less that site's energy. A structure counts as rearranged, and not as a site, if an atom of the slab has left its place, or if the adatom lies over 2 Å below where it would touch the slab from above (by covalent radii). In an exchange the adatom takes a surface atom's place, and that atom becomes the adatom. Its barrier also counts from the lowest site.", "doubts": ["Some of these results are doubtful; see the notes after them."], "energies_eV": {"barrier for hopping, in any other direction": {"PBEsol": 2.413, "r²SCAN+rVV10": 2.231, "RPBE": 2.105}, "barrier for exchange with a surface atom": {"PBEsol": 0.453, "r²SCAN+rVV10": 0.382, "RPBE": 0.401}, "adsorption energy": {"PBEsol": -8.263, "r²SCAN+rVV10": -7.265, "RPBE": -6.751}, "energy after an exchange, from the adatom's lowest site": {"PBEsol": -0.94}, "adsorption energy in the rearranged structure": {"PBEsol": -9.203}}, "not_found": ["The barrier for hopping in the easiest direction isn't given in PBEsol, r²SCAN+rVV10 and RPBE, as PBEsol's lowest route shares its saddle with a downhill exchange, so the atom may be trapped on the way. That route's top lies 0.45, 0.38 and 0.40 eV above the site."], "agreement_between_methods": ["The adsorption energy spans 1.512 eV among these 3 methods, or 20% of their mean size.", "They agree on the sign of each energy that more than one of them gives."], "rates_per_second": {"about": "At 25, 100, 250 and 400 °C, for crossing one copy of that saddle from the site that its barrier counts from, by transition-state theory with no tunnelling or recrossing. Every method takes PBEsol's prefactors, which treat the adatom alone, on a held slab, as a quantum harmonic oscillator. The prefactors haven't been checked against measurements, and an error of 0.1 eV in a barrier changes a rate 49-fold at 25 °C and 5.6-fold at 400 °C.", "hopping, in any other direction": {"prefactor": "1.5e12, 1.5e12, 1.5e12, 1.5e12 (from vibrations of 2.3, 3.1 and 5.0 THz at the site, and 4.3 and 5.5 THz across the saddle)", "PBEsol": "2.4e-29, 3.9e-21, 8.6e-12, 1.3e-6", "r²SCAN+rVV10": "2.9e-26, 1.1e-18, 4.9e-10, 3.0e-5", "RPBE": "3.9e-24, 5.6e-17, 8.0e-9, 2.6e-4", "fastest_over_slowest": "1.6e5, 1.4e4, 9.3e2, 2.0e2"}, "exchange with a surface atom": {"prefactor": "1.9e12, 1.9e12, 1.9e12, 1.9e12 (from vibrations of 2.3, 3.1 and 5.0 THz at the site, and 4.1 and 4.5 THz across the saddle)", "PBEsol": "4.3e4, 1.5e6, 8.4e7, 7.9e8", "r²SCAN+rVV10": "6.8e5, 1.3e7, 4.1e8, 2.7e9", "RPBE": "3.2e5, 7.5e6, 2.7e8, 1.9e9", "fastest_over_slowest": "16, 9.1, 4.8, 3.4"}}, "routes_in_PBEsol": {"barrier for hopping, in any other direction": "The route runs across the close-packed rows. On the corrected potential the route has 1 move, of 3.8 Å, and advances by (0.0, 3.8) Å.", "barrier for exchange with a surface atom": "On the corrected potential the Rh atom that is pushed out ends 4.4 Å from where the adatom was, across the close-packed rows."}, "sites_and_saddles_in_PBEsol": {"lowest site": {"place": "a hollow of the trough", "nearest_neighbours_A": "1 Rh at 2.41, 4 Rh at 2.46", "height_over_the_clean_slab's_outermost_atom_A": 1.12, "most_displaced_atom_of_the_slab": "Rh, by 0.15 Å", "adatom's_Bader_charge_e": 0.75, "adatom's_Hirshfeld_moment_muB": 0.0, "change_in_the_work_function_eV": -0.16, "atoms_around_the_adatom_A": "W 0.00 0.00 0.00; Rh 0.00 0.00 -2.41; Rh -1.36 -1.80 -1.00; Rh 1.36 -1.80 -1.00; Rh -1.36 1.80 -1.00; Rh 1.36 1.80 -1.00; Rh 2.70 0.00 -2.33; Rh -2.70 0.00 -2.33"}, "saddle of the hop in the easiest direction, whose barrier isn't given": {"energy_over_the_lowest_site_eV": 0.453, "place": "0.6 Å from a hollow of the trough", "nearest_neighbours_A": "1 Rh at 2.34, 1 Rh at 2.35, 1 Rh at 2.36, 1 Rh at 2.75, 1 Rh at 2.77, 1 Rh at 2.80", "height_over_the_clean_slab's_outermost_atom_A": 0.89, "most_displaced_atom_of_the_slab": "Rh, by 0.27 Å", "adatom's_Bader_charge_e": 0.78, "adatom's_Hirshfeld_moment_muB": 0.0, "change_in_the_work_function_eV": -0.12, "adatom's_rough_share_of_the_motion_along_the_path": 0.62, "atoms_around_the_adatom_A": "W 0.00 0.00 0.00; Rh 0.75 2.09 -0.73; Rh 0.75 -2.10 -0.73; Rh -0.73 -0.01 -2.24; Rh -1.93 1.79 -0.81; Rh -1.93 -1.81 -0.81; Rh 2.00 -0.01 -1.97; Rh -3.34 -0.01 -2.08; Rh 0.70 1.90 -3.45; Rh 0.70 -1.91 -3.45; Rh 3.41 1.93 -0.86; Rh 3.41 -1.94 -0.86"}, "saddle of the hop in another direction": {"energy_over_the_lowest_site_eV": 2.413, "place": "a short bridge, on a row", "nearest_neighbours_A": "2 Rh at 2.20", "height_over_the_clean_slab's_outermost_atom_A": 1.73, "most_displaced_atom_of_the_slab": "Rh, by 0.15 Å", "adatom's_Bader_charge_e": 0.54, "adatom's_Hirshfeld_moment_muB": 0.5, "cell's_moment_muB": 0.36, "change_in_the_work_function_eV": -0.47, "adatom's_rough_share_of_the_motion_along_the_path": 0.97, "atoms_around_the_adatom_A": "W 0.00 0.00 0.00; Rh -1.46 0.00 -1.65; Rh 1.46 0.00 -1.65; Rh 0.00 -1.88 -2.93; Rh 0.00 1.88 -2.93; Rh -1.33 -3.78 -1.72; Rh -1.33 3.78 -1.72; Rh 1.33 -3.78 -1.72; Rh 1.33 3.78 -1.72; Rh -2.68 -1.90 -2.93; Rh 2.68 -1.90 -2.93; Rh -2.68 1.90 -2.93; Rh 2.68 1.90 -2.93; Rh -4.05 0.00 -1.73; Rh 4.05 0.00 -1.73"}, "end of the exchange": {"energy_over_the_lowest_site_eV": -0.94, "nearest_neighbours_A": "1 Rh at 2.39, 1 Rh at 2.52, 1 Rh at 2.55, 1 Rh at 2.58, 2 Rh at 2.61, 1 Rh at 2.62, 1 Rh at 2.74", "height_over_the_clean_slab's_outermost_atom_A": -0.01, "most_displaced_atom_of_the_slab": "Rh, by 2.43 Å, with its neighbours 1 W at 2.39, 1 Rh at 2.56, 1 Rh at 2.61, 1 Rh at 2.67 Å", "place": "in the place of the atom that it pushed out", "adatom's_Bader_charge_e": 0.99, "adatom's_Hirshfeld_moment_muB": 0.0, "change_in_the_work_function_eV": -0.1, "atoms_around_the_adatom_A": "W 0.00 0.00 0.00; Rh -1.12 -1.67 1.30; Rh 1.31 -1.80 -1.18; Rh -0.02 0.10 -2.55; Rh -1.37 -1.80 -1.24; Rh -1.35 1.93 -1.12; Rh 2.61 0.07 0.04; Rh 1.30 1.96 -1.15; Rh -2.74 0.05 0.05; Rh -0.03 -3.68 0.05; Rh 2.65 0.09 -2.55; Rh -2.71 0.08 -2.57; Rh -0.03 3.88 0.02"}, "other site 1": {"energy_over_the_lowest_site_eV": 0.405, "place": "0.3 Å from a long bridge, in the trough", "nearest_neighbours_A": "2 Rh at 2.32, 1 Rh at 2.37, 1 Rh at 2.49", "height_over_the_clean_slab's_outermost_atom_A": 0.79, "most_displaced_atom_of_the_slab": "Rh, by 0.39 Å", "adatom's_Bader_charge_e": 0.77, "adatom's_Hirshfeld_moment_muB": 0.0, "change_in_the_work_function_eV": -0.11, "atoms_around_the_adatom_A": "W 0.00 0.00 0.00; Rh -0.35 2.21 -0.59; Rh -0.35 -2.22 -0.60; Rh 1.12 -0.01 -2.09; Rh -1.62 -0.01 -1.89; Rh 2.33 1.85 -0.75; Rh 2.34 -1.87 -0.75; Rh -3.01 1.93 -0.75; Rh -3.01 -1.94 -0.75; Rh -0.30 1.90 -3.34; Rh -0.30 -1.92 -3.34"}}, "clean_surface": {"work_function_eV": {"PBEsol": 4.78, "r²SCAN+rVV10": 4.71, "RPBE": 4.5}, "top_layer's_d_band_centre_from_the_Fermi_level_eV": {"PBEsol": {"Rh": -1.75}}, "largest_Hirshfeld_moment_of_an_atom_muB": {"PBEsol": 0.0, "r²SCAN+rVV10": 0.97, "RPBE": 0.0}}, "free_atom": {"moment_muB": {"PBEsol": 6.0, "r²SCAN+rVV10": 6.0, "RPBE": 6.0}, "note": "Each is that method's lowest state, while the real atom has 4 unpaired electrons (by ASE's table)."}, "notes_on_the_results": {"doubts": ["The search met a structure in which the atom has gone beneath the surface, or displaced or reacted with its atoms, and which is 0.94 eV lower in PBEsol. So any barriers are those of a metastable adatom. In PBEsol that structure is the exchange's end.", "The clean slab is magnetic in r²SCAN+rVV10 (up to 0.97 μB on an atom), but not in PBEsol and RPBE. That magnetism may be an error of the functional, which its values then carry."]}, "run_times": ["r²SCAN+rVV10 relaxation of a bulk metal in the DFT code (1 atoms): 9 s on 8 vCPUs (AMD EPYC).", "r²SCAN+rVV10 relaxation of a clean slab (84 atoms): 2,043 s on 16 vCPUs (AMD EPYC).", "PBEsol relaxation of a bulk metal in the DFT code (1 atoms): 8 s on 8 vCPUs (AMD EPYC).", "PBEsol relaxation of a clean slab, 2 runs (84 atoms): 88 to 456 s each on 16 vCPUs (AMD EPYC).", "search for sites and paths on the learned potential PET-MAD-S v1.6.0 (85 atoms): 426 s on 8 vCPUs (AMD EPYC).", "PBEsol single points that steer the search in the DFT code, 5 runs (85 atoms): 316 to 632 s each on 16 vCPUs (AMD EPYC, AMD EPYC 9755, Intel Xeon).", "search for sites and paths on the learned potential PET-OMAD-S v1.0.0, corrected to the DFT points so far, 4 runs (85 atoms): 192 to 442 s each on 8 vCPUs (AMD EPYC, Intel Xeon).", "PBEsol points that settle a minimum, and its search for lower states, in the DFT code, 3 runs (85 atoms): 706 to 725 s each on 16 vCPUs (AMD EPYC, Intel Xeon).", "PBEsol points that settle a saddle, and its search for lower states, in the DFT code, 4 runs (85 atoms): 879 to 7,131 s each on 16 vCPUs (AMD EPYC, Intel Xeon).", "PBEsol single point of a clean slab, with the search for lower states, in the DFT code (84 atoms): 378 s on 16 vCPUs (AMD EPYC).", "PBEsol states of a free atom in the DFT code (1 atoms): 13 s on 8 vCPUs (AMD EPYC).", "PBEsol single points for the adatom's vibrations in the DFT code, 3 runs (85 atoms): 382 to 1,200 s each on 16 vCPUs (AMD EPYC 9755).", "r²SCAN+rVV10 single point of a clean slab, with the search for lower states, in the DFT code (84 atoms): 506 s on 16 vCPUs (AMD EPYC).", "r²SCAN+rVV10 states of a free atom in the DFT code (1 atoms): 31 s on 8 vCPUs (AMD EPYC).", "r²SCAN+rVV10 points that settle a minimum, and its search for lower states, in the DFT code (85 atoms): 773 s on 16 vCPUs (AMD EPYC).", "r²SCAN+rVV10 points that settle a saddle, and its search for lower states, in the DFT code, 2 runs (85 atoms): 1,221 to 2,134 s each on 16 vCPUs (AMD EPYC, Intel Xeon).", "RPBE relaxation of a bulk metal in the DFT code (1 atoms): 8 s on 8 vCPUs (AMD EPYC).", "RPBE relaxation of a clean slab, 2 runs (84 atoms): 84 to 387 s each on 16 vCPUs (AMD EPYC).", "RPBE single point of a clean slab, with the search for lower states, in the DFT code (84 atoms): 395 s on 16 vCPUs (AMD EPYC).", "RPBE states of a free atom in the DFT code (1 atoms): 13 s on 8 vCPUs (AMD EPYC).", "RPBE points that settle a minimum, and its search for lower states, in the DFT code (85 atoms): 1,053 s on 16 vCPUs (Intel Xeon).", "RPBE points that settle a saddle, and its search for lower states, in the DFT code, 2 runs (85 atoms): 897 to 1,330 s each on 16 vCPUs (AMD EPYC, Intel Xeon)."]}